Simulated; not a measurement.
{"title": "On CoCl₂(10-14) with one added CoCl₂ unit, one Co atom takes 1 hfac in exchange for the surface's halide", "sort": "ligand exchange", "process": "A model of a step in thermal atomic layer etching. Materials and reagents are varied systematically, so this pair needn't be a known or workable etch.", "surface": "CoCl₂(10-14) with one added CoCl₂ unit. The reacting atom is the added Co. As prepared it has 4 Cl as neighbours, of which 1 Cl is terminal. But the starting surface here is a rebuilt form that a search found, 0.15 eV below the prepared one in r²SCAN+rVV10, in which the Co atom has moved 2.9 Å and has 4 Cl as neighbours.", "notation": "Each energy is that of its equation's right side less the left, so it's negative where energy is released. What isn't in square brackets is a gas. hfac is hexafluoroacetylacetonate.", "series": [{"series": "On chlorides, heavier halides and chlorinated surfaces, a metal atom takes 1 hfac in exchange for the surface's halide", "what_changes": "the surface", "here": "CoCl₂(10-14) with one added CoCl₂ unit"}, {"series": "On CoCl₂(10-14) with one added CoCl₂ unit, one Co atom takes 1 of an anionic ligand in exchange for the surface's halide", "what_changes": "the ligand", "here": "hfac"}, {"series": "On CoCl₂(10-14) with one added CoCl₂ unit, one Co atom takes one hfac after another", "what_changes": "their number", "here": 1}], "method": {"slab": "The slab was cut from the crystal, at r²SCAN+rVV10's lattice, as a stoichiometric and nonpolar one whose ending the learned potential PET-MAD chose. Both its sides were relaxed in r²SCAN+rVV10 before its lowest atoms were held. One formula unit was then put on top, in the lowest place that the potential found, as a model of a rough surface. Its ions start in high spin, all parallel. The searches for lower electronic states keep that order, and no Hubbard U is used. For this record DFT relaxed all but the 18 held atoms of the slab's 75 (Co₂₅Cl₅₀), in a periodic cell of 12.70 by 12.70 Å at 67° (1.49 nm²) that is 30 Å high.", "dft": "Plane-wave PAW DFT in our DFT code, with a cutoff of 570 eV (around which the plane waves fade out), the Γ point alone, Gaussian smearing of 0.02 eV and a dipole correction. Each gas is one molecule in a box, at the same cutoff. Structures were converged on r²SCAN+rVV10's own forces, to 0.03 eV/Å unless a doubt says otherwise, by our optimiser, in which a learned potential only chooses the next point. Each energy is then a single point with a search for lower electronic states, magnetic ones included. The values in HSE06-D3(BJ), rev-vdW-DF2, RPBE and ωB97M-V are such single points on r²SCAN+rVV10's structures, and not those methods' own minima or saddles. RPBE has no dispersion term, so can put a state that dispersion binds, as it does a large adsorbed molecule, far too high.", "search": "Each changed surface was searched with the potential PET-MAD-S 1.6, learned from r²SCAN without spin, with D3(BJ) added, in 144 to 480 relaxations from random starts, short hot dynamics, ligands placed anew and hops of anions. That potential was shown Mg in place of Co, and Zn for the reacting atom. The lowest forms were then annealed and ranked again by a second learned potential, for further starts. Only forms in which every ligand is whole and bonded to the reacting atom, and no other metal atom has moved by over 1.6 Å, were counted. Those counts include a deeper search, from new starts and with more moves of anions, for the surface without its Co atom and 2 Cl. The vacancy was also searched without the limit on moves, which gained 0.1 eV at most. More starts were then made from these states' forms and their relatives' (with other ligands, or more or fewer, on this slab or a like one), and most were first relaxed and ranked with a second learned potential. Such a start led DFT to the given form of [the starting surface]. This record's counts and times leave out that ranking, and the starts that weren't kept. Molecules' shapes and spins were searched with the learned potential OrbMol-v2. DFT relaxed the lowest one or few of each, and its own lowest is given. A lower form may exist.", "crystal": "The bulk crystal is CoCl₂ in the space group R-3m, relaxed in r²SCAN+rVV10, with a 7×7×7 mesh of k-points. It starts as a ferromagnet, and its largest moment in μB ends at 2.7 in HSE06-D3(BJ), 2.5 in RPBE, 2.5 in rev-vdW-DF2, 2.6 in r²SCAN+rVV10 and 2.7 in ωB97M-V."}, "known_errors": ["This sort missed our check against the temperatures at which chlorosilanes and TiCl₄ begin to etch fluoride powders, which tests only an order. Over 17 cases, the energy of an atom's whole removal from one flat face in r²SCAN+rVV10 put 28 of 38 like pairs (74%) in the measured order, where the mark was 75% and chance gives 50%. Those cases rest on seven slabs, and no other ligand or sort of surface was tested.", "A search with twice the effort and another seed led DFT to a form of one of the changed surfaces over 0.1 eV lower in 11 of 46 repeated cases (by up to 1.33 eV). Those repeats were made without any deeper search. On halides, slabs with 1.5 to 2.1 times the atoms changed 12 cases' energies by 0.076 eV on average (2.1% of their mean size), and by at most 0.22. VASP, on the same structures and where it found the same total moments, changed 26 cases' energies by 0.035 eV on average (1.3% of their mean size), and by at most 0.18. A finer k-mesh changed 24 cases' energies by 0.007 eV on average (0.2% of their mean size), and by at most 0.08.", "With two or more ligands on the atom, one search alone can miss a far lower form. ", "Molecules and crystals passed our check of the changes between like cases, against measured or tabulated enthalpies, which include the vibrations that these energies lack. r²SCAN+rVV10's mean errors, with their shares of the enthalpies' mean size, were 0.17 eV (5%) for 19 sublimations of halides, 0.10 eV (9%) for 13 gaseous dimers and adducts, 0.31 eV (33%) for 9 gas reactions that each exchange two to four F for Cl (half of it from InF₃ alone) and 0.33 eV (35%) for 4 reactions that form gaseous acetylacetonates. In the first two groups its values mostly lie above the enthalpies. On r²SCAN+rVV10's structures the four shares were 4, 8, 50 and 52% in HSE06-D3(BJ); 11, 10, 39 and 46% in rev-vdW-DF2; 43, 42, 41 and 53% in RPBE; 4, 5, 35 and 24% in ωB97M-V.", "Energies are electronic ones, extrapolated to no smearing, with no zero-point, thermal or entropy terms and no spin–orbit coupling. They hold for this slab and coverage, and the slab's size wasn't varied for this case.", "These are differences between minima. No barrier was calculated, nor any decomposition of the ligands, and each gas is the one written molecule, though some would condense or form larger ones."], "values": [{"quantity": "energy to take up the last ligand from its acid", "definition": "[the starting surface] + Hhfac → [the surface with 1 hfac on its Co atom and 1 Cl fewer] + HCl", "eV": {"r²SCAN+rVV10": -0.57, "HSE06-D3(BJ)": -0.51, "rev-vdW-DF2": -0.28, "RPBE": 0.22, "ωB97M-V": -0.73}, "agreement": "The 4 methods with dispersion agree on the sign, and span 0.45 eV, or 79% of r²SCAN+rVV10's value. RPBE, without dispersion, has the opposite sign to r²SCAN+rVV10."}, {"quantity": "energy for the atom to leave with its ligands", "definition": "[the surface with 1 hfac on its Co atom and 1 Cl fewer] → [the surface without its Co atom and 2 Cl] + CoCl(hfac)", "eV": {"r²SCAN+rVV10": 1.76, "HSE06-D3(BJ)": 1.62, "rev-vdW-DF2": 1.42, "RPBE": 0.03, "ωB97M-V": 1.77}, "agreement": "The 4 methods with dispersion agree on the sign, and span 0.35 eV, or 20% of r²SCAN+rVV10's value."}, {"quantity": "energy for the atom to leave as its plain halide", "definition": "[the starting surface] → [the surface without its Co atom and 2 Cl] + CoCl₂", "eV": {"r²SCAN+rVV10": 1.56, "HSE06-D3(BJ)": 1.38, "rev-vdW-DF2": 1.44, "RPBE": 0.37, "ωB97M-V": 1.33}, "agreement": "The 4 methods with dispersion agree on the sign, and span 0.23 eV, or 15% of r²SCAN+rVV10's value. RPBE, without dispersion, has the same sign as r²SCAN+rVV10."}, {"quantity": "energy of the whole removal from this site", "definition": "[the starting surface] + Hhfac → [the surface without its Co atom and 2 Cl] + CoCl(hfac) + HCl", "eV": {"r²SCAN+rVV10": 1.19, "HSE06-D3(BJ)": 1.11, "rev-vdW-DF2": 1.15, "RPBE": 0.24, "ωB97M-V": 1.05}, "agreement": "The 4 methods with dispersion agree on the sign, and span 0.14 eV, or 12% of r²SCAN+rVV10's value. RPBE, without dispersion, has the same sign as r²SCAN+rVV10."}, {"quantity": "energy of the whole removal from the bulk crystal", "definition": "[one Co atom's share of the bulk crystal] + Hhfac → CoCl(hfac) + HCl", "eV": {"r²SCAN+rVV10": 1.93, "HSE06-D3(BJ)": 2.08, "rev-vdW-DF2": 1.59, "RPBE": 0.64, "ωB97M-V": 2.09}, "agreement": "The 4 methods with dispersion agree on the sign, and span 0.50 eV, or 26% of r²SCAN+rVV10's value. RPBE, without dispersion, has the same sign as r²SCAN+rVV10."}], "notes": ["In rev-vdW-DF2 a slab has next to no gap where r²SCAN+rVV10 gives it one, so those values are less sure.", "HSE06-D3(BJ)'s values are less sure, since the program warned of the starting surface, the surface with 1 hfac on its Co atom and 1 Cl fewer and the surface without its Co atom and 2 Cl (dispersion reference change)."], "states": {"about": "All of these are r²SCAN+rVV10's, unless a key names another method. An atom's number is its place in the cell, and a bonded neighbour is any atom within about 1.3 times the sum of the covalent radii. Atoms' moments are Hirshfeld's. A slab's gap and edges are those of the whole thin slab at its k-points, surface states and underside included, so they aren't the material's own. Where a molecule has no bound empty level, its LUMO is a state of its box. The dipole is the whole cell's, and is positive where its positive end is on top. Numbers differ from state to state. Positions are those of the reacting atom, its ligands and their bonded neighbours, or of the atoms around a vacancy, with the vacuum along +z.", "each": [{"state": "the starting surface", "formula": "Co₂₅Cl₅₀", "other_starts_relaxed_by_dft_lie_higher_by_eV": [0.15], "bonded_neighbours_Å": {"Co73": "Cl74 2.19, Cl75 2.19, Cl63 2.30, Cl45 2.39"}, "bonds_that_tie_it_to_the_surface_Å": {"Co73": [2.19, 2.19, 2.3, 2.39]}, "bader_charges_e": {"Co73": 1.1}, "moments_muB": {"cell": 75.0, "Co73": 2.51, "sizes on the other Co": "2.62 to 2.64"}, "gap_eV": {"r²SCAN+rVV10": 1.24, "HSE06-D3(BJ)": 3.71}, "band_edges_from_the_vacuum_eV": {"r²SCAN+rVV10": {"highest_filled": -6.59, "lowest_empty": -5.35}, "HSE06-D3(BJ)": {"highest_filled": -7.79, "lowest_empty": -4.08}}, "dipole_e_Å": -0.15, "positions_Å": "Cl45 9.24 -4.32 13.93; Cl63 7.39 -1.58 14.16; Co73 8.33 -3.00 15.70; Cl74 10.11 -1.91 16.36; Cl75 6.64 -4.23 16.36"}, {"state": "the surface with 1 hfac on its Co atom and 1 Cl fewer", "formula": "Co₂₅C₅HO₂Cl₄₉F₆", "other_starts_relaxed_by_dft_lie_higher_by_eV": [0.0, 0.05, 0.05], "bonded_neighbours_Å": {"Co73": "O75 1.90, O87 1.94, Cl74 2.21, Cl63 2.28"}, "bonds_that_tie_it_to_the_surface_Å": {"Co73": [2.21, 2.28]}, "ligands'_bonds_to_metal_atoms_Å": ["hfac: O75–Co73 1.90, O87–Co73 1.94"], "rise_from_its_starting_place_Å": 0.33, "bader_charges_e": {"Co73": 1.28, "O75": -1.17, "O87": -1.21, "sum over the ligands": -0.73}, "moments_muB": {"cell": 75.0, "Co73": 2.61, "sizes on the other Co": "2.62 to 2.64"}, "gap_eV": {"r²SCAN+rVV10": 1.54, "HSE06-D3(BJ)": 3.35}, "band_edges_from_the_vacuum_eV": {"r²SCAN+rVV10": {"highest_filled": -6.37, "lowest_empty": -4.84}, "HSE06-D3(BJ)": {"highest_filled": -7.31, "lowest_empty": -3.96}}, "dipole_e_Å": 0.24, "positions_Å": "Cl63 7.24 -1.46 13.82; Co73 7.40 -1.98 16.03; Cl74 9.59 -1.85 16.32; O75 6.07 -1.03 17.02; C76 5.07 -1.61 17.52; C77 4.05 -0.64 18.11; F78 3.04 -1.26 18.73; F79 4.64 0.17 19.00; F80 3.53 0.12 17.13; C81 4.81 -2.99 17.57; C82 5.59 -3.94 16.93; C83 5.19 -5.41 17.11; F84 6.20 -6.23 16.86; F85 4.16 -5.74 16.28; F86 4.75 -5.64 18.36; O87 6.61 -3.74 16.18; H88 3.95 -3.33 18.11"}, {"state": "Hhfac", "formula": "C₅H₂O₂F₆", "bonded_neighbours_Å": {"H1": "O14 1.01"}, "bader_charges_e": {"H1": 0.65, "O14": -1.16}}, {"state": "HCl", "formula": "HCl", "bonded_neighbours_Å": {"H1": "Cl2 1.28"}, "bader_charges_e": {"H1": 0.29, "Cl2": -0.29}}, {"state": "the surface without its Co atom and 2 Cl", "formula": "Co₂₄Cl₄₈", "other_starts_relaxed_by_dft_lie_higher_by_eV": [1.27], "bonded_neighbours_Å": {"Cl62": "Co15 2.32, Co17 2.32", "Cl45": "Co7 2.42, Co17 2.49, Co15 2.49", "Co17": "Cl62 2.32, Cl63 2.32, Cl47 2.35, Cl49 2.49, Cl45 2.49", "Co15": "Cl62 2.32, Cl72 2.32, Cl44 2.35, Cl60 2.49, Cl45 2.49", "Cl72": "Co10 2.32, Co15 2.32", "Co10": "Cl61 2.32, Cl72 2.32, Cl58 2.35, Cl60 2.49, Cl59 2.49"}, "moments_muB": {"cell": 72.0, "sizes on the other Co": "2.62 to 2.64"}, "gap_eV": {"r²SCAN+rVV10": 1.56, "HSE06-D3(BJ)": 3.9}, "dipole_e_Å": 0.01, "positions_Å": "Co10 17.50 11.90 13.64; Co15 14.56 9.95 13.64; Co17 11.62 8.00 13.64; Cl45 14.06 7.51 13.74; Cl62 12.31 10.15 14.15; Cl72 15.25 12.10 14.15"}, {"state": "CoCl(hfac)", "formula": "CoC₅HO₂ClF₆", "other_starts_relaxed_by_dft_lie_higher_by_eV": [0.0], "bonded_neighbours_Å": {"Co1": "O15 1.89, O3 1.89, Cl2 2.08"}, "bader_charges_e": {"Co1": 1.25, "Cl2": -0.57, "O3": -1.17, "O15": -1.17}, "moments_muB": {"molecule": 3.0, "Co1": 2.59, "Cl2": 0.21}, "homo_lumo_gap_eV": {"r²SCAN+rVV10": 2.01, "HSE06-D3(BJ)": 4.01}, "positions_Å": "Co1 7.06 8.96 10.87; Cl2 5.41 9.77 11.84; O3 7.36 8.22 9.16; C4 8.47 7.78 8.74; C5 8.40 7.25 7.30; F6 7.99 8.21 6.47; F7 7.53 6.23 7.23; F8 9.59 6.81 6.87; C9 9.68 7.74 9.43; C10 9.78 8.21 10.74; C11 11.12 8.14 11.47; F12 11.52 9.37 11.81; F13 12.08 7.59 10.72; F14 11.00 7.42 12.59; O15 8.85 8.71 11.44; H16 10.55 7.33 8.95"}, {"state": "CoCl₂", "formula": "CoCl₂", "bonded_neighbours_Å": {"Co1": "Cl2 2.06, Cl3 2.06"}, "bader_charges_e": {"Co1": 1.06, "Cl3": -0.53}, "moments_muB": {"molecule": 3.0, "Co1": 2.58, "Cl2": 0.21, "Cl3": 0.21}}]}, "run_times": ["r²SCAN+rVV10 relaxation in our DFT code, with the learned potential PET-MAD choosing the steps, 11 runs (72 to 88 atoms): 349 to 1,950 s each on 16 vCPUs (AMD EPYC, AMD EPYC 9755, Intel Xeon).", "r²SCAN+rVV10 single point in our DFT code, with a search for lower electronic states, 11 runs (72 to 88 atoms): 265 to 852 s each on 16 vCPUs (AMD EPYC, AMD EPYC 9755, Intel Xeon).", "search for low forms with the learned potential PET-MAD and D3(BJ), 5 runs (72 to 88 atoms): 703 to 1,332 s each on 16 vCPUs (AMD EPYC, Intel Xeon).", "search for low forms with the learned potential PET-MAD and D3(BJ) (75 atoms): 936 s on 32 vCPUs (AMD EPYC).", "rev-vdW-DF2 single point in our DFT code, with a search for lower electronic states, 4 runs (72 to 88 atoms): 110 to 640 s each on 16 vCPUs (AMD EPYC, AMD EPYC 9755).", "RPBE single point in our DFT code, with a search for lower electronic states, 4 runs (72 to 88 atoms): 76 to 450 s each on 16 vCPUs (AMD EPYC, AMD EPYC 9755, Intel Xeon).", "HSE06-D3(BJ) single point in our DFT code, with a search for lower electronic states, 3 runs (72 to 75 atoms): 45 to 46 s each on one H100.", "ωB97M-V single point in our DFT code, with a search for lower electronic states, 3 runs (72 to 88 atoms): 138 to 175 s each on one H100.", "anneals by molecular dynamics, and relaxations with a learned potential, and not DFT, 3 runs (72 to 88 atoms): 70 to 110 s each on one shared H100.", "HSE06-D3(BJ) single point in our DFT code, with a search for lower electronic states (88 atoms): 1,544 s on 16 vCPUs (AMD EPYC).", "a run of our DFT code that needed more memory (88 atoms): 2,843 s on 16 vCPUs (Intel Xeon).", "search for a molecule's low forms with the learned potential OrbMol-v2, 4 runs (2 to 16 atoms): 9 to 210 s each on 8 vCPUs (AMD EPYC).", "r²SCAN+rVV10 relaxation of a molecule in our DFT code, with the learned potential OrbMol-v2 choosing the steps, 5 runs (2 to 16 atoms): 13 to 415 s each on 16 vCPUs (AMD EPYC).", "r²SCAN+rVV10 single point of a molecule in our DFT code, with a search for lower electronic states, 3 runs (15 to 16 atoms): 29 to 119 s each on 16 vCPUs (AMD EPYC).", "rev-vdW-DF2 single point of a molecule in our DFT code, with a search for lower electronic states, 2 runs (15 to 16 atoms): 20 to 105 s each on 16 vCPUs (AMD EPYC).", "RPBE single point of a molecule in our DFT code, with a search for lower electronic states, 2 runs (15 to 16 atoms): 13 to 54 s each on 16 vCPUs (AMD EPYC).", "HSE06-D3(BJ) single point of a molecule in our DFT code, with a search for lower electronic states, 3 runs (3 to 16 atoms): 17 to 21 s each on one H200.", "ωB97M-V single point of a molecule in our DFT code, with a search for lower electronic states, 3 runs (3 to 16 atoms): 22 to 39 s each on one H200.", "r²SCAN+rVV10 single point of a molecule in our DFT code, with a search for lower electronic states, 2 runs (2 to 3 atoms): 37 to 79 s each on 8 vCPUs (AMD EPYC).", "rev-vdW-DF2 single point of a molecule in our DFT code, with a search for lower electronic states, 2 runs (2 to 3 atoms): 21 to 40 s each on 8 vCPUs (AMD EPYC).", "RPBE single point of a molecule in our DFT code, with a search for lower electronic states, 2 runs (2 to 3 atoms): 9 to 25 s each on 8 vCPUs (AMD EPYC).", "HSE06-D3(BJ) single point of a molecule in our DFT code, with a search for lower electronic states (2 atoms): 17 s on 8 vCPUs (AMD EPYC).", "ωB97M-V single point of a molecule in our DFT code, with a search for lower electronic states (2 atoms): 60 s on 8 vCPUs (AMD EPYC).", "ωB97M-V single point in our DFT code, with a search for lower electronic states (72 atoms): 126 s on one H200.", "r²SCAN+rVV10 single point of the bulk crystal in our DFT code, with a search for lower electronic states (3 atoms): 8 s on 16 vCPUs (AMD EPYC).", "rev-vdW-DF2 single point of the bulk crystal in our DFT code, with a search for lower electronic states (3 atoms): 6 s on 16 vCPUs (AMD EPYC).", "RPBE single point of the bulk crystal in our DFT code, with a search for lower electronic states (3 atoms): 6 s on 16 vCPUs (AMD EPYC).", "HSE06-D3(BJ) single point of the bulk crystal in our DFT code, with a search for lower electronic states (3 atoms): 100 s on 16 vCPUs (AMD EPYC).", "ωB97M-V single point of the bulk crystal in our DFT code, with a search for lower electronic states (3 atoms): 30 s on one H200."]}